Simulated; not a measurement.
{"property": "how strain changes a hop's barrier", "host": "4H-SiC", "formula": "SiC", "defect": "an interstitial Zn", "symbol": "Zn_i", "method": "Plane-wave PAW DFT, in a supercell of 160 sites with one k-point away from Γ, Gaussian smearing of 0.01 eV and no symmetry, at 0 K and without vibrations, dispersion or spin–orbit coupling. The starts are the lowest form and the highest saddle of the lowest path for long-range travel that a search with elastic bands had found in r²SCAN, without strain and with an older build. r²SCAN relaxed the atoms to 0.005 eV/Å without strain, and to 0.01 at each strain of the series. The saddle, to twice those forces, came from a minimum-mode search that tested its curvature and order once but not its ends, and was mostly followed by relaxations across that mode and our own Newton steps along it. HSE06 and PBEsol each moved the atoms again, without strain. Each method has its own lattice and elastic constants, and its cutoff's middle is 450 eV in r²SCAN, 390 eV in HSE06 and 390 eV in PBEsol. Each relaxed cell was searched for lower electronic states. A strained one starts from the unstrained structure and magnetic order, so another form may come lower under strain. Dipoles come from the stress less the perfect supercell's, averaged over the defect's own symmetry.", "known_error": "This kind missed its check against measurements. The main methods missed five measured migration volumes, all small, by 93% of their mean size on average. Only one was in a host with a gap, germanium, where r²SCAN has the right sign but over twice the size. No saddle's anisotropy was checked. A migration volume can depend on the supercell's size, mostly in oxides and Ge. In r²SCAN a larger supercell changed 13 of 77 migration volumes by over 10% and 0.5 Å³, with a median of 19% among those. Ten of them were among the 32 in oxides, and two among the five in Ge.", "definitions": "Strain and stress are positive in tension. The conventional cell's a lies along x and its b in the plane of x and y, and tensors are listed as xx, yy, zz, yz, xz and xy. The elastic dipole is minus the formation energy's slope in the strain, with the atoms' chemical potentials fixed. The relaxation volume is that energy's slope in the pressure, where 1 Å³ is 6.24 meV/GPa. It's the crystal's change of volume at a fixed number of sites. An atom's listed neighbours are only its nearest, and may leave out bonds that are over about a tenth longer. The barrier is the saddle's energy over the lowest form's, which needn't lie beside it, and leaves out the defect's formation. The migration dipole is the saddle's less the mean over the lowest form's orientations, and a positive migration volume means that pressure raises the barrier. Under biaxial strain the crystal is a film on the named plane with a free face, and under uniaxial stress a bar along the named direction with free sides, both by linear elasticity. Planes or directions that are alike in r²SCAN are listed apart where another method tells them apart. They may be alike only by chance. Otherwise that method's state has less symmetry, or a slight distortion was averaged away in r²SCAN, and then which of them is singled out is arbitrary. Slopes are for the printed orientation under each equivalent plane or direction. The series takes at each sign the one that lowers the energy most, as if the defect could turn, and does so for the form and the saddle separately, so it gives the easiest copy of this hop, which needn't be enough for long-range travel. The barrier's slopes hold only while a strain splits the lowest form's orientations by less than kT.", "notes": ["In its lowest form the added Zn has taken a site of Si, and the atom between the sites is the Si that it ousted.", "The search for this path had a lower r²SCAN barrier in a larger supercell, so the barrier here, and any rate from it, probably depends on the cell's size.", "Another saddle on the path lay within 0.15 eV of this one, and could become the highest under strain.", "Another form lay within 0.15 eV of the lowest, and could fall below it under strain.", "This charge needn't be the stable one at a given Fermi level.", "Without strain, one such path runs only within one plane, or any equivalent one, and the search found none as low that spreads further.", "At a volume change of -1.5% in r²SCAN, the saddle may have changed its form, as an atom moved 0.18 Å and its energy is 16 meV lower than the stresses account for.", "At a volume change of -1.5% in r²SCAN, the search took the saddle to another electronic state, 0.01 eV lower.", "At a biaxial strain of +1% in r²SCAN, the saddle may have changed its form, as an atom moved 0.19 Å and its energy is 22 meV lower than the stresses account for.", "At a biaxial strain of +1% in r²SCAN, the search took the saddle to another electronic state, 0.02 eV lower.", "At a uniaxial strain of +1% in r²SCAN, the search took the saddle to another electronic state, 0.01 eV lower.", "At some strains the program doubted the state or energy of the saddle (replaced_spins)."], "host_crystal": {"space_group": "P6_3mc", "a_b_c_Å": {"r²SCAN": [3.078, 3.078, 10.077], "HSE06": [3.073, 3.073, 10.056], "PBEsol": [3.078, 3.078, 10.075]}, "volume_per_atom_Å3": {"r²SCAN": 10.33, "HSE06": 10.28, "PBEsol": 10.33}, "bulk_modulus_GPa": {"r²SCAN": 227, "HSE06": 233, "PBEsol": 222}, "elastic_constants_in_r²SCAN_GPa": {"C11": 524, "C12": 108, "C13": 51, "C33": 573, "C44": 172, "C66": 208}, "band_gap_eV": {"r²SCAN": 2.61, "HSE06": 3.15, "PBEsol": 2.12}, "gap_under_pressure_meV_per_GPa": {"r²SCAN": 2.2, "HSE06": 2.4, "PBEsol": 1.1}}, "lowest_form": {"charge": 0, "net_spin_μB": 0, "structure_in_r²SCAN": {"point_group_within_0.1_Å": "m", "in_words": "One Zn has 2 C at 1.92 Å, 2 C at 2.28 Å and 1 Si at 2.31 Å, and lies 0.36 Å from a site of Si, which in the perfect crystal has 4 neighbours at a mean 1.89 Å. One Si lies between the sites, with 3 C at 1.82 to 1.93 Å, 1 Zn at 2.31 Å and 5 Si at 2.32 to 2.40 Å.", "nearest_atoms_Å": ["Zn -0.83 -0.48 0.64", "Si 0.83 0.48 -0.64", "C 1.11 -1.27 -0.24", "C -0.55 1.60 -0.24", "C -2.30 -1.32 -0.28", "C -0.58 -0.34 2.54", "C 2.45 1.42 -0.17", "Si 0.99 -1.23 -2.20", "Si -0.58 1.47 -2.20", "Si 2.65 -0.45 0.53", "Si 0.94 2.52 0.53", "Si 2.44 1.41 -2.16"]}, "Bader_charges_and_volumes_in_r²SCAN": "Zn +0.82 e and 10.3 Å³; Si +1.77 e and 6.5 Å³; the perfect host's C -2.89 e and 16.4 Å³; the perfect host's Si +2.89 e and 4.2 Å³", "elastic_dipole_eV": {"r²SCAN": [17.6, 18.4, 29.1, 0.4, 0.7, -0.7], "HSE06": [18.3, 19.0, 29.4, 0.4, 0.6, -0.6], "PBEsol": [17.0, 18.3, 27.0, 0.3, 0.4, -1.1]}, "relaxation_volume_Å3": {"r²SCAN": 15.3, "HSE06": 15.3, "PBEsol": 15.0}}, "saddle": {"charge": 0, "net_spin_μB": 0, "structure_in_r²SCAN": {"point_group_within_0.1_Å": "m", "in_words": "One Zn lies between the sites, with 1 C at 1.91 Å, 2 C at 2.07 Å, 5 Si at 2.19 to 2.34 Å and 1 Si at 2.54 Å. The host's other largest moves are Si by 0.44 Å and C by 0.34 Å.", "nearest_atoms_Å": ["Zn 0.00 0.00 0.00", "C 1.36 0.79 1.09", "C -1.76 0.77 0.76", "C -0.21 -1.91 0.77", "Si 1.31 0.74 -1.58", "Si -1.82 0.76 -1.23", "Si -0.24 -1.96 -1.23", "Si 1.42 -1.05 1.54", "Si -0.20 1.75 1.54", "Si -1.82 -1.06 1.43"]}, "Bader_charges_and_volumes_in_r²SCAN": "Zn +0.32 e and 9.3 Å³", "elastic_dipole_eV": {"r²SCAN": [15.6, 13.9, 35.2, 2.9, 5.1, 1.5], "HSE06": [16.4, 14.4, 33.4, 2.9, 5.0, 1.7], "PBEsol": [18.4, 10.8, 27.0, 3.6, 2.9, 1.4]}, "relaxation_volume_Å3": {"r²SCAN": 15.3, "HSE06": 14.8, "PBEsol": 13.5}}, "hop": {"largest_moves_between_its_ends": "Si by (-0.1, -0.1, 0.8) Å", "barrier_eV": {"r²SCAN": 0.87, "HSE06": 0.99, "PBEsol": 0.65}, "migration_dipole_eV": {"r²SCAN": [-2.4, -4.1, 6.1, 2.9, 5.1, 1.5], "HSE06": [-2.3, -4.2, 4.0, 2.9, 5.0, 1.7], "PBEsol": [0.8, -6.8, -0.1, 3.6, 2.9, 1.4]}, "migration_volume_Å3": {"r²SCAN": -0.1, "HSE06": -0.6, "PBEsol": -1.5}, "slopes_of_the_barrier": {"meV_per_%_of_biaxial_strain": {"(0 0 1)": {"r²SCAN": 76, "HSE06": 73, "PBEsol": 60}}, "meV_per_%_of_strain_under_uniaxial_stress": {"[1 0 0]": {"r²SCAN": 20, "HSE06": 17, "PBEsol": -23}, "[1 1 0]": {"r²SCAN": 20, "HSE06": 17, "PBEsol": 32}, "[0 1 0]": {"r²SCAN": 52, "HSE06": 53, "PBEsol": 61}}}, "classical_rates_with_an_assumed_prefactor_of_1e13_per_s": {"at_400_°C": {"log10_of_hops_per_s": {"r²SCAN": 6.5, "HSE06": 5.6, "PBEsol": 8.1}, "factor_at_1_GPa_of_pressure": {"r²SCAN": 1.0, "HSE06": 1.1, "PBEsol": 1.2}, "range_of_the_methods_in_decades": 2.6}, "at_1000_°C": {"log10_of_hops_per_s": {"r²SCAN": 9.6, "HSE06": 9.1, "PBEsol": 10.4}, "factor_at_1_GPa_of_pressure": {"r²SCAN": 1.0, "HSE06": 1.0, "PBEsol": 1.1}, "range_of_the_methods_in_decades": 1.4}}}, "agreement_of_the_methods": "Each of the defect's volumes and slopes has 3 methods. Of the 7 that aren't close to zero, they differ on the sign of 1 (the uniaxial slope for the barrier on [1 0 0]), and their range is a median 21% of the largest size.", "series_in_r²SCAN": {"hydrostatic_pressure": {"volume_change_%": [-1.5, 0.0, 1.5], "pressure_GPa": [3.51, 0.0, -3.3], "lowest_form": {"change_in_formation_energy_meV": [330, 0, -321], "mean_distance_from_Zn_to_its_2_nearest_C_Å": [1.915, 1.923, 1.931]}, "saddle": {"change_in_formation_energy_meV": [297, 0, -324], "mean_distance_from_Zn_to_its_3_nearest_C_Å": [1.996, 2.017, 2.029]}, "barrier_eV": [0.834, 0.868, 0.866]}, "biaxial_strain_on_(0 0 1)": {"strain_%": [-2.0, -1.0, 0.0, 1.0, 2.0], "stress_GPa": [-13.58, -6.51, 0.0, 5.98, 11.45], "volume_change_per_unit_strain": 1.82, "lowest_form": {"change_in_formation_energy_meV": [609, 306, 0, -310, -624], "mean_distance_from_Zn_to_its_2_nearest_C_Å": [1.909, 1.916, 1.923, 1.929, 1.936]}, "saddle": {"change_in_formation_energy_meV": [450, 227, 0, -281, -572], "mean_distance_from_Zn_to_its_3_nearest_C_Å": [1.979, 2.0, 2.017, 2.022, 2.045]}, "barrier_eV": [0.709, 0.789, 0.868, 0.897, 0.921]}, "uniaxial_stress_along_[1 0 0]_unless_another_is_named": {"strain_%": [-1.0, 0.0, 1.0], "stress_GPa": [-5.12, 0.0, 4.86], "volume_change_per_unit_strain": 0.73, "lowest_form": {"direction": ["[1 0 0]", null, "[0 1 0]"], "change_in_formation_energy_meV": [117, 0, -135], "mean_distance_from_Zn_to_its_2_nearest_C_Å": [1.919, 1.923, 1.923]}, "saddle": {"direction": ["[0 1 0]", null, "[1 0 0]"], "change_in_formation_energy_meV": [70, 0, -143], "mean_distance_from_Zn_to_its_3_nearest_C_Å": [2.009, 2.017, 2.015]}, "barrier_eV": [0.822, 0.868, 0.86]}}, "run_times": ["r²SCAN relaxation and search for lower states of the perfect supercell, in the DFT code (160 atoms): 68 s on 8 vCPUs (AMD EPYC).", "r²SCAN relaxation and search for lower states, in the DFT code (161 atoms): 65 s on 8 vCPUs (AMD EPYC).", "r²SCAN relaxations and searches for lower states under strain of the perfect supercell, in the DFT code, 4 runs (160 atoms): 83 to 167 s each on 8 vCPUs (AMD EPYC).", "r²SCAN relaxations and searches for lower states under strain, in the DFT code (161 atoms): 650 s on 8 vCPUs (Intel Xeon).", "r²SCAN saddle search and search for lower states, in the DFT code (161 atoms): 1,076 s on 8 vCPUs (Intel Xeon).", "r²SCAN saddle searches and searches for lower states under strain, in the DFT code (161 atoms): 3,073 s on 8 vCPUs (AMD EPYC).", "HSE06 relaxation and search for lower states of the perfect supercell, in the DFT code (160 atoms): 23 s on one H100.", "HSE06 relaxation and search for lower states, in the DFT code (161 atoms): 18 s on one H200.", "HSE06 saddle search and search for lower states, in the DFT code (161 atoms): 68 s on one H200.", "PBEsol relaxation and search for lower states of the perfect supercell, in the DFT code (160 atoms): 33 s on 8 vCPUs (AMD EPYC).", "PBEsol relaxation and search for lower states, in the DFT code (161 atoms): 50 s on 8 vCPUs (Intel Xeon).", "PBEsol saddle search and search for lower states, in the DFT code (161 atoms): 501 s on 8 vCPUs (Intel Xeon)."]}